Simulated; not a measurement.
{"formula": "Ti2Pd5Pt", "space_group": "Pbam", "property": "optical response and colour of a metal", "method": {"name": "r²SCAN", "program": "dft", "known_error": "In our tests on 21 metals, its reflectance near 633 nm missed the measured one by 4 percentage points in the median, but by 19 to 28 in copper, TiN and AuAl₂, and in an earlier test by 38 in VN."}, "notes": ["The spectrum is that of independent particles, without local fields or spin–orbit coupling. The free electrons' damping isn't calculated, but taken as 0.1 eV. The transitions between bands are smeared by 0.1 eV, and their lifetimes, which would smooth peaks and dips, are left out.", "A reflectance is a flat surface's at normal incidence, and the colour is that of its mirror reflection in daylight. They and ε are means over polarisations. The film is free-standing and has that mean ε, and the sunlight is AM1.5G. The sphere is far smaller than the wavelength, and a value for a range is a mean over photon energy. The dip is the lowest clear local minimum from 390 to 750 nm, and its place is only rough.", "The lowest plasmon is taken as the first energy at which ε₁ rises through zero with an ε₂ under 2, or under 5 if that zero is sharp. The strongest peak of energy loss can lie far higher. Over 8 eV ε₁ often grazes zero, so the plasmon can be many eV wide, and another zero could have counted. Its energy hasn't been tested against measurement."], "values": {"unscreened_plasma_energy_of_free_electrons_eV": 2.56, "polarisation_of_plasmon_and_onset": "none, as they are those of the mean ε", "lowest_plasmon_eV": 9.16, "interband_onset_eV": null, "reflectance_percent": {"450 nm": 57, "550 nm": 68, "633 nm": 67, "650 nm": 66}, "permittivity_at_633_nm": {"ε1": 7.2, "ε2": 55}, "dip_in_reflectance": {"wavelength_nm": 460, "reflectance_percent": 56}, "interband_ε2": {"0.5 eV": 8.3, "0.75 eV": 16, "1 eV": 26, "1.25 eV": 42, "1.5 eV": 50, "2 eV": 54, "3 eV": 32, "5 eV": 6.2}, "colour_CIELAB": {"L*": 86, "a*": -2, "b*": 8, "C*": 8}, "sunlight_absorbed_by_an_opaque_piece_percent": 37, "daylight_through_a_10_nm_film_percent": 9, "width_of_hyperbolic_range_eV": 0.0, "absorption_of_a_small_sphere_in_water_um2_per_um3": {"400 to 700 nm": 7.8, "700 to 1350 nm": 1.8}, "mean_interband_ε2_from_800_to_2500_nm": 29}, "structure": {"cell": {"a": 5.521, "b": 11.043, "c": 3.885}, "sites": [["Ti", "4g", 0.2436, 0.3764, 0], ["Pd", "2b", 0, 0, 0.5], ["Pd", "4g", 0.2458, 0.1261, 0], ["Pd", "4h", 0.0049, 0.75, 0.5], ["Pt", "2d", 0, 0.5, 0.5]], "relaxed_in": "r²SCAN", "starting_structure": "a calculated one from the Alexandria database"}, "ground_state": {"method": "r²SCAN", "program": "dft", "energy_above_hull_meV_per_atom": 11, "magnetic_order": "none"}, "notes_on_the_results": {"notes": ["The free electrons' plasma energy is 2.56 eV (2.5 along a, 2.5 along b and 2.6 along c). The mean ε₁ first rises through zero at 0.37 eV, but with an ε₂ of 20 that is too damped to count as a plasmon. The lowest zero that is sharp, or has little loss, is the plasmon at 9.16 eV.", "Up to 8 eV, the mean ε₂ of the transitions between bands has local peaks of 55 at 1.9 eV and 32 at 3.0 eV. It is already over 1 at 0.3 eV, the lowest energy that is looked at, so no onset is given. A clear window, in which it stays under 1 just above the plasmon, is looked for only where the plasmon lies under 5 eV.", "Between 0.5 and 5 eV, a small sphere of it in water absorbs with its most prominent peak at 2.60 eV, where its cross-section for each volume is 12 μm² per μm³ and ε is −2.3 + 23i for the polarisation that absorbs most. By 5 eV that cross-section has risen further, to 84. The sphere's plasmon needs ε₁ near −3.5 and a small ε₂."]}, "run_times": {"this_property": ["r²SCAN single point with independent-particle optics (16 atoms, 252 k-points, 126-point k-mesh for the optics, 289 bands, k·p interpolation between the k-points): 16 min on 4 vCPUs (Intel Xeon)."]}}